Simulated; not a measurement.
{"formula": "Rb2FeO4", "space_group": "Pnma", "property": "magnetic ordering temperature, exchange couplings and magnons", "method": {"name": "r²SCAN+U (U = 2.5 eV on Fe) fit to collinear orders' energies, with a classical Monte Carlo", "program": "The DFT code and UppASD 6.0.2", "known_error": "On oxides and fluorides with a U it was mostly too low, and came within a quarter of the measured ordering temperature for 7 of 9 in our first test but only 1 of 11 in a second, where it gave 0.1 to 2 times the measured one, and it was far too high for a ferromagnetic iodide."}, "notes": ["These values belong to the calculated collinear order, which may well not be the real one, and another order would have others.", "The couplings are from the energies of collinear orders, with the relaxed crystal held. 20 runs were made, in cells of up to 56 atoms. The k-meshes have 12 to 24 points.", "The model leaves out anisotropy, which can hold a collinear order against a small gain.", "The Curie–Weiss temperature is much rougher than an ordering temperature, and can have the wrong sign where couplings compete.", "A coupling's neighbours are the number of such pairs that an atom of its first site has, on average.", "With the same couplings, quantum spins S would have mean-field and Curie–Weiss temperatures (S + 1)/S times as large as these classical ones.", "With a U the couplings and magnons may still be too strong. Classical spins order too low, which can hide that in the temperature.", "The remaining notes are on the crystal's structure and ground state.", "In our tests on oxides, the gap in r²SCAN with a U missed measured ones by 0.5 eV on average, and was about as often too wide as too narrow.", "r²SCAN+U can choose the wrong magnetic order, or give one to a crystal that really has none."], "caution": "Some of these results are doubtful; see the notes after them.", "structure": {"cell": {"a": 8.006, "b": 6.001, "c": 10.625}, "sites": [["Rb", "4c", 0.0171, 0.25, 0.1943], ["Rb", "4c", 0.3354, 0.25, 0.908], ["Fe", "4c", 0.2649, 0.25, 0.579], ["O", "4c", 0.2035, 0.25, 0.4313], ["O", "4c", 0.4689, 0.25, 0.5886], ["O", "8d", 0.1894, 0.0268, 0.6479]], "relaxed_in": "r²SCAN+U (U = 2.5 eV on Fe)", "starting_structure": "a calculated one from the Materials Project"}, "values": {"neel_temperature_K": null, "mean_field_temperature_K": null, "curie_weiss_temperature_K": -1.2, "model_keeps_the_order": false, "magnon_bandwidth_meV": null, "mean_spins_with_what_they_induce_μB": {"Fe": 2.0}, "chief_couplings": [{"pair": "Fe–Fe", "distance_Å": 5.1, "neighbours": 2, "spins": "opposed", "J_meV": -0.13}, {"pair": "Fe–Fe", "distance_Å": 5.41, "neighbours": 2, "spins": "opposed", "J_meV": -0.23}, {"pair": "Fe–Fe", "distance_Å": 5.46, "neighbours": 2, "spins": "opposed", "J_meV": 0.05}, {"pair": "Fe–Fe", "distance_Å": 6.0, "neighbours": 2, "spins": "parallel", "J_meV": -0.16}, {"pair": "Fe–Fe", "distance_Å": 6.11, "neighbours": 4, "spins": "parallel", "J_meV": 0.07}, {"pair": "Fe–Fe", "distance_Å": 8.01, "neighbours": 2, "spins": "parallel", "J_meV": -0.02}, {"pair": "Fe–Fe", "distance_Å": 8.06, "neighbours": 2, "spins": "opposed", "J_meV": 0.1}, {"pair": "Fe–Fe", "distance_Å": 8.08, "neighbours": 4, "spins": "opposed", "J_meV": 0.04}]}, "ground_state": {"method": "r²SCAN+U", "program": "dft", "energy_above_hull_meV_per_atom": 60, "magnetic_order": "antiferromagnetic", "kind_of_order_is_decided_in_this_method": false}, "notes_on_the_results": {"notes": ["They are fitted to E = −Σ J e·e over pairs of unit vectors, so a positive J favours parallel spins. There are 8 couplings, out to 8.1 Å, which take in those of longer bonds. The fit misses the energies by 0.00 meV per spin, where those energies span 0.98 meV per spin. One of the orders lies 0.46 meV per spin below the calculated order.", "All of one atom's couplings add up to: Fe +0.19 meV. In such a sum each counts as positive where it favours this order. In the model, parallel spins lie 0.25 meV per spin above this order, with the structure held.", "Cooled in UppASD, the model ends in a spiral or canted state, 0.46 meV per spin below this order. That gain is 82.9% of the cooled state's energy. In that state the Fe–Fe pairs at 6.00 Å that are parallel in this order have a mean cosine of −1.00, and the Fe–Fe pairs at 8.06 Å that are opposed in this order have a mean cosine of +1.00.", "In a classical Monte Carlo (UppASD) the cooled state orders at 3.0 K, against 4.3 K in mean field. Since that state isn't the collinear order that was calculated, neither of its temperatures is given as a value.", "The remaining notes are on the crystal's structure and ground state.", "The magnetic order is undecided, since the lowest states are too close to rank with confidence.", "The gap depends on the order: in r²SCAN+U and on the same k-points, another state, with a net moment of 2.0 μB per formula unit, has a gap that is 0.14 eV narrower."]}, "run_times": {"this_property": ["r²SCAN+U single point, 3 runs (28 atoms, 24 k-points, spin-polarised): 48 to 65 s each on 4 vCPUs (Intel Xeon), summing to 2.9 min.", "r²SCAN+U single point, 17 runs (spin-polarised): from 21 s (56 atoms, 12 k-points) to 60 s (56 atoms, 16 k-points) on 16 vCPUs (Intel Xeon), summing to 9.2 min.", "UppASD, classical Heisenberg Monte Carlo temperature scan with the model's ground state (4 spins and 40 couplings per cell, supercells of some thousands of spins): 23 s on 16 vCPUs (AMD EPYC).", "Together these used 2.7 vCPU-hours."]}}